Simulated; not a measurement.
{"material": "amorphous SiO₂/largely crystalline HfO₂ with an oxide layer of Ac, at 10.9×10¹⁴ cations/cm²", "family": "thinner and thicker dipole layers between amorphous silica and largely crystalline hafnia", "design": {"dopant": "Ac", "codopant": null, "share": 50, "cations": 12}, "added_cations_1e14_per_cm2": {"Ac": 10.88}, "method": "Learned potentials made this structure. NEP89 quenched the two films, and PET-MAD relaxed them, and then, with every mass set to 25 u, melted the middle of the stack at 5000 K, held it at 3200 K for 4.5 ps, cooled it to 1400 K in 9 ps and then to 100 K, and relaxed it. r²SCAN at 500 eV (PAW, Γ point, dipole correction) then relaxed it for up to 12 steps, towards 0.12 eV/Å. Atoms tagged 0 stayed where the potentials put them, and those tagged 2 moved as one body. The undoped stacks' and crystalline oxides' values were calculated beforehand in the DFT code, with the same PAW files. A threshold shift is the vacuum step of a blank, which is the same stack with a layer of HfO₂, less this stack's. The blank's layer has as many cations as this one. What HSE06 adds to the blank is taken from a blank with eight. No cell was tested for whether bonds still join the silica to the hafnia.", "check_against_measurements": "At this dose the method failed its check. With La, Al and Y, mean shifts from the blank were 0.37 V off, where predicting no shift gives 0.29, though the three came out in the measured order. From the stack with no layer, which wasn't the check's zero, they were 0.20 V off. The measured values were interpolated or scaled from other doses, and the other elements and quantities are unchecked at this one. No measured shift was compared for Ac.", "limits": "There is no silicon channel, gate metal or fixed charge, and the layer was put at the interface by hand. The potentials have no explicit long-range electrostatics. PET-MAD's energies favour large dipoles more than r²SCAN's do, so it probably exaggerates differences between layers. The slab's free faces can set its gap. The melt's height is fixed by an assumed volume for each oxide, which the added thickness mostly repeats.", "note": "This is one small glass. Its step scatters from glass to glass by 0.6 to 1.2 V, depending on the layer, so only the mean of many is a prediction. A state's shares are as the DFT code divides it among the atoms, and another division would give other shares.", "zero_of_the_shifts": "The blank only adds HfO₂ to HfO₂, which should shift nothing, yet its vacuum step lies 0.41 ± 0.05 V from that of the stack with no layer, for an unknown cause. So the zero of these shifts is unsure by about that much, and those from the blank were mostly more negative than the measured ones.", "threshold_shift_of_all_cells_V": {"mean": -0.761, "standard_error": 0.081, "cells": 127, "mean_from_the_stack_with_no_layer": -0.349}, "r2SCAN": {"vacuum_step_hafnia_less_silica_eV": -0.233, "slab_gap_eV": 3.172, "highest_filled_state_shares": {"O": 0.9, "Si": 0.0, "Hf": 0.01, "Ac": 0.09}, "lowest_empty_state_shares": {"O": 0.55, "Si": 0.42, "Hf": 0.0, "Ac": 0.03}, "threshold_shift_V": -1.423, "largest_force_left_eV_per_angstrom": 0.069, "dopants": {"Ac": {"effective_coordination_number": 6.07, "oxygen_bond_angstrom": 2.553, "share_of_its_oxygens_on_Si": 0.46, "share_of_its_oxygens_on_Hf": 0.44}}, "Si_O_Si_bridges": 41, "oxygens_on_one_Si": 14, "O_O_bonds": 0}, "structure_from_the_learned_potentials": {"cell_angstrom": [10.5, 10.5, 32.0], "elements": "O Si O O Si O O O O O O O Si Si O O Si Si O O Si O O O O O O Si Si O Si Si O Si Si Si O Si O O O Si Si O O O O O Si Si O O Si Si O O O O O O Si O O O O Si O O O O Si O O O O Hf O O Hf O O O O O O O Hf O O O O O O Hf O O O O Hf O O O Hf Hf O O Hf Hf O O O O O O O O Hf O Hf O Hf Hf O Hf O Hf O Hf O Hf Hf O Hf O O Hf O Hf Hf O O Hf O Hf O Ac O O O O Ac O Ac Ac Ac Ac Ac O Ac O O O Ac O O O O Ac O O Ac O Ac O", "tags": "111010100010011100000100100111111011000101011111000100100001010010110010122222112211112221212122112212111122211111121222122221212111212122211211111111111111111111111111111111", "positions_angstrom": [[2.593, 7.83, 13.011], [2.343, 0.768, 13.835], [7.457, 3.473, 14.474], [10.174, 3.996, 5.434], [1.178, 3.563, 13.754], [6.128, 1.006, 5.912], [2.382, 4.439, 13.01], [4.032, 7.667, 8.535], [0.287, 7.834, 7.75], [8.171, 8.088, 8.1], [8.09, 1.555, 12.538], [9.475, 1.37, 5.825], [5.433, 10.312, 6.806], [2.282, 4.333, 9.459], [9.557, 8.467, 10.12], [8.592, 6.573, 17.717], [9.619, 8.668, 8.5], [2.504, 10.096, 7.068], [2.319, 4.42, 5.812], [2.261, 8.677, 6.266], [0.765, 8.012, 6.205], [7.13, 7.251, 10.208], [1.303, 0.606, 6.695], [10.314, 9.224, 5.595], [7.544, 9.662, 11.549], [5.412, 8.695, 6.489], [7.575, 3.194, 5.736], [1.837, 4.403, 16.737], [5.058, 0.751, 15.225], [3.063, 3.384, 10.603], [8.19, 8.237, 11.012], [7.751, 1.919, 14.158], [0.5, 4.154, 9.722], [4.936, 7.294, 7.231], [3.308, 4.657, 11.648], [1.904, 9.043, 12.109], [6.409, 2.52, 8.038], [6.594, 1.3, 9.1], [6.242, 6.45, 7.678], [2.499, 5.644, 10.522], [8.523, 5.543, 8.658], [7.462, 0.814, 11.252], [10.264, 0.127, 6.479], [8.124, 1.116, 9.766], [0.354, 9.076, 12.507], [5.343, 1.652, 16.558], [5.977, 1.297, 10.658], [4.86, 9.65, 15.27], [9.132, 2.937, 6.142], [0.816, 5.0, 6.066], [6.099, 10.469, 8.289], [1.965, 8.433, 10.577], [6.217, 2.586, 6.413], [9.75, 4.507, 8.532], [1.588, 10.336, 14.925], [9.269, 3.171, 7.747], [0.504, 5.069, 7.664], [4.152, 6.164, 6.355], [0.719, 6.55, 5.502], [4.418, 8.894, 10.773], [3.755, 4.588, 6.585], [4.656, 5.28, 12.211], [2.544, 9.824, 8.66], [3.454, 4.271, 8.149], [3.701, 1.429, 14.49], [7.463, 6.754, 8.671], [10.352, 4.382, 13.43], [6.352, 1.036, 14.254], [3.888, 0.28, 6.665], [4.923, 3.544, 6.087], [3.322, 8.714, 9.619], [9.679, 10.195, 7.942], [3.714, 9.307, 20.644], [2.734, 2.401, 24.546], [0.009, 2.393, 24.741], [4.139, 7.643, 25.036], [2.767, 0.644, 26.497], [8.018, 0.645, 26.497], [10.473, 0.625, 20.934], [8.85, 9.764, 20.708], [0.002, 5.89, 24.745], [8.012, 4.144, 26.512], [10.021, 0.712, 18.772], [3.854, 4.166, 22.949], [6.111, 7.038, 19.217], [5.604, 0.863, 19.398], [9.385, 4.14, 25.036], [2.762, 4.142, 26.507], [0.328, 0.638, 26.556], [9.224, 4.173, 22.881], [2.726, 5.887, 24.549], [0.971, 9.028, 17.501], [7.976, 5.888, 24.551], [8.0, 5.764, 22.37], [7.985, 2.404, 24.551], [0.009, 9.388, 24.737], [1.142, 9.48, 20.387], [9.055, 2.24, 20.722], [1.476, 2.392, 26.128], [8.015, 7.641, 26.502], [7.646, 7.424, 14.998], [5.574, 7.648, 26.566], [5.009, 7.524, 20.814], [8.12, 2.418, 22.487], [3.849, 0.564, 22.837], [8.702, 7.638, 22.77], [4.138, 4.144, 25.036], [6.727, 2.396, 26.133], [5.255, 9.392, 24.744], [6.761, 3.853, 22.282], [1.356, 0.555, 22.516], [8.569, 3.731, 18.171], [8.551, 5.613, 20.427], [1.475, 4.254, 22.019], [6.165, 9.065, 21.514], [0.324, 7.641, 26.561], [2.502, 9.443, 18.8], [5.578, 0.644, 26.559], [9.39, 7.639, 25.033], [5.571, 4.144, 26.565], [7.918, 9.503, 22.427], [4.144, 0.646, 25.032], [2.763, 7.641, 26.503], [6.722, 5.893, 26.136], [5.26, 2.396, 24.743], [5.101, 4.348, 21.359], [5.252, 5.896, 24.75], [2.363, 9.242, 22.371], [2.733, 9.391, 24.548], [2.467, 5.946, 22.498], [7.306, 5.263, 18.671], [6.75, 0.909, 22.288], [1.475, 9.388, 26.128], [4.124, 2.439, 21.045], [7.985, 9.391, 24.549], [2.474, 2.376, 22.32], [0.321, 4.14, 26.562], [9.395, 0.64, 25.031], [6.725, 9.393, 26.13], [5.816, 4.043, 19.468], [1.314, 7.53, 22.303], [1.471, 5.888, 26.132], [9.248, 0.624, 22.872], [5.136, 0.401, 21.274], [1.381, 3.395, 17.925], [7.655, 1.332, 18.27], [6.088, 6.195, 21.858], [1.379, 2.109, 20.559], [3.683, 5.87, 20.807], [2.658, 0.685, 17.968], [5.041, 7.754, 12.75], [3.629, 8.195, 17.805], [8.998, 5.468, 15.627], [0.593, 1.177, 16.783], [0.354, 6.471, 12.222], [2.276, 7.825, 15.676], [9.511, 8.424, 18.833], [2.682, 10.426, 12.484], [3.999, 2.58, 18.479], [4.531, 6.767, 14.905], [3.87, 7.694, 22.814], [8.591, 7.437, 12.328], [9.09, 9.101, 14.252], [0.013, 7.197, 14.532], [6.466, 5.285, 16.775], [7.912, 9.582, 17.451], [1.366, 3.535, 15.385], [10.481, 4.034, 19.974], [8.886, 1.237, 15.118], [1.356, 2.001, 13.389], [5.15, 4.484, 15.008], [1.096, 5.809, 16.722], [6.047, 7.966, 16.813], [3.447, 4.39, 16.722]]}, "structure_after_r2SCAN": {"cell_angstrom": [10.5, 10.5, 32.0], "elements": "O Si O O Si O O O O O O O Si Si O O Si Si O O Si O O O O O O Si Si O Si Si O Si Si Si O Si O O O Si Si O O O O O Si Si O O Si Si O O O O O O Si O O O O Si O O O O Si O O O O Hf O O Hf O O O O O O O Hf O O O O O O Hf O O O O Hf O O O Hf Hf O O Hf Hf O O O O O O O O Hf O Hf O Hf Hf O Hf O Hf O Hf O Hf Hf O Hf O O Hf O Hf Hf O O Hf O Hf O Ac O O O O Ac O Ac Ac Ac Ac Ac O Ac O O O Ac O O O O Ac O O Ac O Ac O", "tags": "111010100010011100000100100111111011000101011111000100100001010010110010122222112211112221212122112212111122211111121222122221212111212122211211111111111111111111111111111111", "positions_angstrom": [[2.528, 7.664, 12.89], [2.348, 0.626, 13.617], [7.343, 3.262, 14.252], [10.174, 3.996, 5.434], [0.979, 3.394, 13.542], [6.128, 1.006, 5.912], [2.261, 4.314, 12.954], [4.032, 7.667, 8.535], [0.287, 7.834, 7.75], [8.171, 8.088, 8.1], [8.253, 1.5, 12.392], [9.475, 1.37, 5.825], [5.433, 10.312, 6.806], [2.249, 4.283, 9.437], [9.545, 8.442, 10.1], [8.256, 6.273, 17.39], [9.619, 8.668, 8.5], [2.504, 10.096, 7.068], [2.319, 4.42, 5.812], [2.261, 8.677, 6.266], [0.765, 8.012, 6.205], [7.084, 7.24, 10.172], [1.303, 0.606, 6.695], [10.314, 9.224, 5.595], [7.524, 9.621, 11.485], [5.412, 8.695, 6.489], [7.575, 3.194, 5.736], [1.59, 4.125, 16.562], [5.084, 0.481, 14.831], [2.948, 3.256, 10.537], [8.171, 8.204, 10.98], [7.743, 1.739, 13.964], [0.464, 4.137, 9.703], [4.936, 7.294, 7.231], [3.236, 4.503, 11.613], [1.821, 8.884, 12.035], [6.409, 2.52, 8.038], [6.594, 1.3, 9.1], [6.242, 6.45, 7.678], [2.504, 5.56, 10.493], [8.523, 5.543, 8.658], [7.508, 0.758, 11.19], [10.264, 0.127, 6.479], [8.13, 1.053, 9.684], [0.284, 8.884, 12.478], [5.363, 1.298, 16.21], [6.02, 1.316, 10.653], [4.872, 9.388, 14.805], [9.132, 2.937, 6.142], [0.816, 5.0, 6.066], [6.099, 10.469, 8.289], [1.923, 8.312, 10.48], [6.217, 2.586, 6.413], [9.75, 4.507, 8.532], [1.706, 10.189, 14.754], [9.269, 3.171, 7.747], [0.504, 5.069, 7.664], [4.152, 6.164, 6.355], [0.719, 6.55, 5.502], [4.419, 8.884, 10.752], [3.755, 4.588, 6.585], [4.632, 5.0, 12.151], [2.544, 9.824, 8.66], [3.454, 4.271, 8.149], [3.777, 1.282, 14.134], [7.463, 6.754, 8.671], [10.17, 4.126, 13.031], [6.395, 0.777, 13.876], [3.888, 0.28, 6.665], [4.923, 3.544, 6.087], [3.31, 8.694, 9.636], [9.679, 10.195, 7.942], [3.476, 8.883, 20.344], [2.415, 1.934, 24.194], [-0.311, 1.926, 24.389], [3.819, 7.176, 24.684], [2.447, 0.178, 26.145], [7.699, 0.178, 26.145], [10.196, 0.178, 20.6], [8.592, 9.276, 20.369], [-0.317, 5.423, 24.393], [7.693, 3.677, 26.16], [9.834, 0.276, 18.505], [3.591, 3.704, 22.612], [5.873, 6.602, 18.943], [5.447, 0.419, 19.07], [9.066, 3.673, 24.684], [2.443, 3.675, 26.154], [0.008, 0.171, 26.204], [8.942, 3.704, 22.545], [2.406, 5.42, 24.197], [0.832, 8.754, 17.165], [7.656, 5.421, 24.199], [7.726, 5.309, 22.018], [7.666, 1.937, 24.198], [-0.31, 8.921, 24.385], [0.918, 9.04, 20.081], [8.756, 1.787, 20.374], [1.157, 1.926, 25.776], [7.696, 7.174, 26.15], [7.246, 7.111, 14.58], [5.254, 7.181, 26.214], [4.746, 7.077, 20.48], [7.833, 1.957, 22.124], [3.58, 0.135, 22.494], [8.43, 7.177, 22.471], [3.819, 3.677, 24.684], [6.408, 1.929, 25.781], [4.936, 8.925, 24.392], [6.486, 3.408, 21.98], [1.08, 0.081, 22.213], [8.413, 3.396, 17.81], [8.326, 5.222, 20.11], [1.219, 3.812, 21.719], [5.89, 8.61, 21.2], [0.004, 7.174, 26.209], [2.317, 9.096, 18.509], [5.259, 0.177, 26.206], [9.071, 7.172, 24.681], [5.252, 3.677, 26.213], [7.644, 9.041, 22.059], [3.825, 0.179, 24.68], [2.444, 7.174, 26.151], [6.403, 5.426, 25.784], [4.94, 1.93, 24.391], [4.85, 3.901, 21.028], [4.932, 5.429, 24.398], [2.083, 8.798, 22.007], [2.414, 8.924, 24.196], [2.212, 5.495, 22.143], [7.086, 4.874, 18.353], [6.476, 0.445, 21.957], [1.156, 8.921, 25.776], [3.853, 2.002, 20.665], [7.666, 8.924, 24.197], [2.212, 1.912, 21.963], [0.002, 3.673, 26.21], [9.076, 0.173, 24.679], [6.406, 8.926, 25.778], [5.657, 3.605, 19.193], [1.052, 7.069, 21.952], [1.152, 5.421, 25.78], [8.963, 0.17, 22.537], [4.885, -0.033, 20.902], [1.276, 3.007, 17.704], [7.508, 0.968, 17.885], [5.816, 5.748, 21.544], [1.08, 1.664, 20.289], [3.435, 5.412, 20.458], [2.543, 0.347, 17.77], [5.088, 7.628, 12.779], [3.482, 7.873, 17.562], [8.792, 5.088, 15.351], [0.468, 0.855, 16.518], [0.272, 6.332, 12.07], [2.124, 7.442, 15.451], [9.387, 8.044, 18.449], [2.581, 10.301, 12.249], [3.895, 2.236, 18.066], [4.342, 6.488, 14.776], [3.587, 7.228, 22.493], [8.529, 7.318, 12.23], [8.881, 8.809, 14.306], [-0.164, 6.846, 14.415], [6.22, 4.888, 16.522], [7.948, 9.224, 16.825], [0.898, 3.436, 15.189], [10.239, 3.618, 19.657], [8.794, 1.089, 15.013], [1.332, 1.856, 13.235], [4.966, 4.16, 14.661], [0.875, 5.528, 16.805], [5.87, 7.565, 16.569], [3.182, 4.068, 16.331]]}, "run_times": ["melt and quench of 2 cells with the learned potential PET-MAD, 64 runs (174 atoms): 2,699 to 5,147 s each on 4 vCPUs (AMD EPYC, Intel Xeon).", "r²SCAN relaxation, 128 runs (174 atoms): 419 to 4,135 s each on 16 vCPUs (AMD EPYC, Intel Xeon).", "a step, with no result as it stopped with an error, 8 runs: 7 to 9 s each on 16 vCPUs (AMD EPYC, Intel Xeon)."]}